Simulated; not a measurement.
{"formula": "TlRhPaS3", "space_group": "Cmcm", "property": "plasma frequency and Fermi velocity", "method": {"name": "r²SCAN", "program": "The DFT code and BoltzTraP2 26.3.1", "known_error": "In our tests on 28 metals, its plasma frequencies missed the measured ones by 13% in the median and were mostly too high, most of all in the magnets Fe and FeSn, at 1.7 and 2.6 times the measured."}, "notes": ["BoltzTraP2 interpolated the bands from 344 irreducible k-points. The sums over the Fermi surface are at 300 K, without spin–orbit coupling. The plasma frequency is Drude's, unscreened. All electrons are taken to have one mean free path λ, which isn't calculated. Correlations that make electrons heavier are left out.", "In reality an actinide's 5f bands are much changed by spin–orbit coupling and by correlation, which are left out, so these figures are only a rough guide wherever those bands reach the Fermi level.", "The remaining notes are on the crystal's structure and ground state.", "Few compounds of Pa have been made, so a missing competing phase is likelier than usual.", "r²SCAN puts the filled 5f levels of protactinium too high and the empty ones too low, which can close a gap."], "caution": "Some of these results are doubtful; see the notes after them.", "structure": {"cell": {"a": 3.729, "b": 14.629, "c": 10.195}, "sites": [["Tl", "4c", 0, 0.2476, 0.25], ["Rh", "4c", 0, 0.5337, 0.25], ["Pa", "4a", 0, 0, 0], ["S", "4c", 0, 0.9378, 0.25], ["S", "8f", 0, 0.3708, 0.5529]], "relaxed_in": "r²SCAN", "starting_structure": "a calculated one from the Alexandria database"}, "values": {"plasma_frequency_eV": 1.67, "rms_fermi_velocity_1e5_m_per_s": 3.98, "resistivity_times_mean_free_path_1e-16_ohm_m2": 71.1, "lowest_plasma_frequency_eV": 0.21, "highest_plasma_frequency_eV": 2.85, "resistivity_times_mean_free_path_along_best_axis_1e-16_ohm_m2": 24.4, "resistivity_times_mean_free_path_along_worst_axis_1e-16_ohm_m2": null}, "ground_state": {"method": "r²SCAN", "program": "dft", "energy_above_hull_meV_per_atom": 0, "magnetic_order": "none"}, "notes_on_the_results": {"notes": ["The plasma frequency is 2.85 eV along a, 0.47 along c and 0.21 along b, with a root mean square of 1.67. On their own k-mesh, these sums have 0.16 states per eV and atom at the Fermi level.", "The resistivity times λ is 24.4 × 10⁻¹⁶ Ω m² along a, 985 along c and 4800 along b, with a harmonic mean of 71.1. A product of over 999 isn't given as a value, since it is only rough, and the k-mesh's noise can make it far too low.", "Its free electrons move almost only along one direction. Such a metal often opens a gap by a Peierls distortion, which needs a larger cell or less symmetry than the relaxation allows."]}, "run_times": {"this_property": ["r²SCAN single point with band energies, 5 runs (12 atoms, 180 k-points): from 9 s (bands at 165 k-points) to 39 s (bands at 320 k-points) on 16 vCPUs, summing to 1.7 min.", "BoltzTraP2, band interpolation and Boltzmann transport, 3 runs (12 atoms, 4 bands): from 2 s (165 irreducible k-points) to 3 s (68 irreducible k-points) on 4 vCPUs (Intel Xeon), summing to 7 s.", "Together these used 28 vCPU-minutes."]}}